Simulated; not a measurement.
{"formula": "Hf3Zr3AuSb2", "space_group": "P-62m", "property": "Mössbauer parameters", "of": {"nucleus": "197Au"}, "method": {"name": "r²SCAN", "program": "dft", "known_error": "Those of linear gold(I) were 11 to 38% too small, and those of square-planar gold(III) up to 1.9 mm/s off, most of all where the measured one is near zero."}, "notes": ["Spin–orbit coupling is left out, which can move the gradients at and beside Hf, Au and Sb. In our tests it moved some heavy elements' by next to nothing, and Bi's in Bi₂Se₃ by over half.", "The line was fitted to shifts from −1.47 to +2.45 mm/s, so one outside that range may be further off."], "values": {"sites": {"Au": {"isomer_shift_mm_per_s": null, "quadrupole_splitting_mm_per_s": 0.95, "Vzz_1e21_V_per_m2": 8.96, "asymmetry": 0, "Vzz_axis": "along c"}}}, "structure": {"cell": {"a": 7.747, "c": 3.784}, "sites": [["Hf", "3f", 0.2517, 0, 0], ["Zr", "3g", 0.5934, 0, 0.5], ["Au", "1b", 0, 0, 0.5], ["Sb", "2c", "1/3", "2/3", 0]], "relaxed_in": "r²SCAN", "starting_structure": "a calculated one from the Open Quantum Materials Database"}, "ground_state": {"method": "r²SCAN", "program": "dft", "energy_above_hull_meV_per_atom": 0, "magnetic_order": "none"}, "notes_on_the_results": {"notes": ["The parameters are for atoms at rest. Velocities are for the γ ray of 77.3 keV. The splitting has the sign of eQVzz, for the ground level's tabulated quadrupole moment Q of +547 mb (Stone, IAEA, INDC(NDS)-0833, 2021).", "At Au the isomer shift comes out as +7.29 mm/s.", "By Löwdin's projections in the DFT code, Au's d orbitals hold 9.33 electrons, and dxy + dx²−y² − (dxz + dyz)/2 − dz² is +0.04, with z along the axis of Vzz. These counts move charge from anions to cations, so they compare only between sites with like neighbours, and to about 0.03 electron. A positive imbalance makes Vzz more positive, but uneven p orbitals, which aren't counted, often outweigh it.", "The isomer shift is against a source in Pt, from the density at the nucleus by a straight line that is fitted to the measured shifts of 12 sites. It misses those by nearly a fifth of their range, so the shift isn't given as a value."]}, "run_times": {"this_property": ["r²SCAN single point with electric field gradients (9 atoms, 2,662 k-points): 3.6 min on 4 vCPUs (Intel Xeon).", "r²SCAN single point with electric field gradients on a coarser k-mesh as a check (9 atoms, 1,377 k-points): 3.1 min on 4 vCPUs (Intel Xeon).", "r²SCAN single point (9 atoms, 637 k-points): 46 s on 4 vCPUs (AMD EPYC).", "Together these used 30 vCPU-minutes."]}}